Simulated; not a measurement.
{"formula": "InSiTe3", "space_group": "C2/m", "property": "effective masses", "method": {"name": "r²SCAN+rVV10 without spin–orbit coupling or phonons, as the bare bands' conductivity masses, averaged over each edge's carriers at 300 K", "program": "The DFT code and BoltzTraP2 26.3.1", "known_error": "In our tests against HSE06 with spin–orbit coupling, r²SCAN's mean masses were 8% off for the electrons of 12 semiconductors and 13% off for the holes of nine, which were mostly too light."}, "notes": ["The layers lie in the ab plane.", "A carrier's mass is the harmonic mean over directions.", "The distance to the next band is the least at one k-point, among the states within 0.1 eV of the edge.", "Spin–orbit coupling on its heavy atoms can change the masses markedly.", "Coordinates of k are in the reciprocal axes of the conventional cell.", "The remaining notes are on the crystal's structure and ground state.", "Without spin–orbit coupling, a narrow gap in r²SCAN+rVV10 of a compound of Sb, Te, Hg or Tl can be too wide as well as too narrow.", "With spin–orbit coupling a gap in r²SCAN+rVV10 is usually too narrow, so it needn't be nearer the real one than the gap without."], "values": {"electron_mass_mₑ": 0.51, "electron_masses_by_direction_mₑ": {"at 4° from a": 0.34, "at 4° from the normal to the ab plane": 0.57, "along b": 0.82}, "electron_mass_within_layers_mₑ": 0.48, "electron_density_of_states_mass_mₑ": 1.0, "effective_density_of_conduction_states_at_300_K_per_cm3": 2.5e+19, "conduction_bottom_at": "near k = (0.61, 0, −0.4)", "distance_to_the_next_conduction_band_eV": 0.17, "hole_mass_mₑ": 0.58, "hole_masses_by_direction_mₑ": {"at 3° from a": 0.41, "along b": 0.45, "at 3° from the normal to the ab plane": 1.9}, "hole_mass_within_layers_mₑ": 0.43, "hole_density_of_states_mass_mₑ": 1.1, "effective_density_of_valence_states_at_300_K_per_cm3": 3e+19, "valence_top_at": "near k = (0.33, 1, −0.4)", "distance_to_the_next_valence_band_eV": 0.04}, "structure": {"cell": {"a": 7.067, "b": 12.245, "c": 7.675, "beta": 107.58}, "sites": [["In", "4g", 0, 0.1669, 0], ["Si", "4i", 0.4477, 0, 0.8418], ["Te", "4i", 0.2461, 0, 0.2591], ["Te", "8j", 0.2449, 0.1696, 0.7413]], "relaxed_in": "r²SCAN+rVV10", "starting_structure": "a calculated one from the Alexandria database"}, "ground_state": {"method": "r²SCAN+rVV10", "program": "dft", "energy_above_hull_meV_per_atom": 0, "magnetic_order": "none"}, "run_times": {"this_property": ["r²SCAN+rVV10 single point with band energies, 6 runs (10 atoms, 80 k-points): from 5 s (bands at 55 k-points) to 19 s (bands at 263 k-points) on 16 vCPUs (AMD EPYC), summing to 84 s.", "r²SCAN+rVV10 single point with band energies (10 atoms, 80 k-points, bands at 2 k-points): 13 s on 4 vCPUs (AMD EPYC).", "BoltzTraP2, band interpolation and Boltzmann transport (10 atoms, 5 bands, 730 irreducible k-points): 38 s on 4 vCPUs (Intel Xeon).", "Together these used 26 vCPU-minutes."]}}